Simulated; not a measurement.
{"formula": "SrLaO2I", "space_group": "Cmcm", "property": "Bader charges", "method": {"name": "r²SCAN+rVV10, with Bader's analysis of the density", "program": "our DFT code", "known_error": "In our tests on over 100 crystals, our DFT code's and VASP's mean charges of an element differed by 0.01 e in the median, and by about 0.3 e at most, in perchlorates, where our DFT code's match a calculation with all the electrons."}, "notes": ["A Bader charge is not an oxidation state: in a salt it's usually smaller, and in an alloy it also counts how the atoms share the space.", "Our own script averages the atoms' charges, and gives any maximum of the density on a bond between two like atoms of a non-metal or metalloid to those atoms.", "The values leave out spin–orbit coupling.", "The remaining notes are on the crystal's structure and ground state.", "The gap in r²SCAN+rVV10 is typically 20 to 30% too narrow, by our tests."], "caution": "The crystal's structure or ground state is in some doubt; see the notes after the results.", "values": {"mean_charges_e": {"Sr": 1.57, "La": 2.01, "O": -1.39, "I": -0.8}, "mean_basin_volumes_Å3": {"Sr": 18.6, "La": 21.6, "O": 15.6, "I": 48.4}}, "structure": {"cell": {"a": 5.979, "b": 13.464, "c": 5.952}, "sites": [["Sr", "4c", 0, 0.0826, 0.25], ["La", "4c", 0, 0.4222, 0.25], ["O", "8e", 0.2629, 0, 0], ["I", "4c", 0, 0.7517, 0.25]], "relaxed_in": "r²SCAN+rVV10", "starting_structure": "a calculated one, made by putting other elements into a structure from the Materials Project or the Crystallography Open Database and relaxing it with the learned potential PET-OMat"}, "ground_state": {"method": "r²SCAN+rVV10", "program": "our DFT code", "energy_above_hull_meV_per_atom": 0, "magnetic_order": "none"}, "notes_on_the_results": {"notes": ["The remaining notes are on the crystal's structure and ground state.", "Learned potentials relaxed some other structures of this formula and put them higher, and DFT didn't calculate them, so one may still be lower."]}, "run_times": {"this_property": ["Our DFT code, r²SCAN+rVV10 single point with Bader charges (10 atoms, 160 k-points): 25 s on 4 vCPUs (AMD EPYC)."]}}